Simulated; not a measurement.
{"formula": "Pt6AgSb", "space_group": "Fm-3m", "property": "orbital make-up of the electronic states", "method": {"name": "r²SCAN, with Löwdin's projections of the states", "program": "our DFT code", "known_error": "In our tests on 61 crystals, our DFT code and VASP agreed within 0.05 eV on a centre and 1 point on a share nine times in ten, but another choice of orbitals often changes a share by 10 to 60% of itself, and typically moves a centre by 0.1 eV, or by 0.3 for an early metal's d and 0.7 for a metal's p."}, "notes": ["Our DFT code projects the states on free atoms' orbitals, made orthogonal by Löwdin's method, and our own script averages over energy, so counts and shares are approximate.", "A shell's centre is the mean energy of the middle 80% of its filled states, over all its element's atoms, and its marks are the means around their 10% and 90% points. Its count includes its share of the bonds, so a formally empty shell has one too.", "Energies are from the Fermi level, and states are counted down to −12 eV, or −17 for Sb 5s and Sb 5p. A shell may have gaps between its marks, so its centre is a mean and needn't be a level. Weight in a distant band can pull a mark far out, and the centre too.", "Densities of states are of both spins, and are converged to about 5%, except beside narrow peaks and in dips. Those at the Fermi level are averaged over about 0.1 eV, so beside a steep edge they take in its tail.", "The rest of the states lies in shells that aren't named, such as most elements' outer s, or in no orbital, as between the atoms. Most metals' empty p shells aren't projected on, so their neighbours' counts and shares take in part of that weight.", "These states are calculated without spin–orbit coupling, which would split Pt 5d and Sb 5p."], "values": {"filled_shells": {"Pt 5d": {"electrons_per_atom": 9.0, "centre_eV": -3.21, "lower_mark_eV": -5.8, "upper_mark_eV": -0.9}, "Ag 4d": {"electrons_per_atom": 9.8, "centre_eV": -4.17, "lower_mark_eV": -5.9, "upper_mark_eV": -1.7}, "Sb 5s": {"electrons_per_atom": 1.7, "centre_eV": -10.26, "lower_mark_eV": -12.3, "upper_mark_eV": -1.5}, "Sb 5p": {"electrons_per_atom": 2.9, "centre_eV": -6.1, "lower_mark_eV": -8.0, "upper_mark_eV": -3.4}}, "states_at_the_fermi_level_per_eV_per_atom": 0.64, "mean_states_per_eV_per_atom_in_ranges_from_the_fermi_level": {"−1.5 to 0 eV": 1.04, "−0.3 to 0 eV": 0.81, "0 to 0.3 eV": 0.61, "0 to 1.5 eV": 0.44}, "shares_at_the_fermi_level_percent": {"Pt 5d": 88, "Ag 4d": 2, "Sb 5p": 1, "the rest": 9}, "states_at_the_fermi_level_per_eV_per_atom_of_its_element": {"Pt 5d": 0.75, "Ag 4d": 0.08, "Sb 5s": 0.02, "Sb 5p": 0.056}}, "structure": {"cell": {"a": 8.011}, "sites": [["Pt", "24d", 0, 0.25, 0.25], ["Ag", "4a", 0, 0, 0], ["Sb", "4b", 0.5, 0.5, 0.5]], "relaxed_in": "r²SCAN", "starting_structure": "a calculated one, made by putting other elements into a structure from the Materials Project or the Crystallography Open Database and relaxing it with the learned potential PET-OMat"}, "ground_state": {"method": "r²SCAN", "program": "our DFT code", "energy_above_hull_meV_per_atom": 32, "magnetic_order": "none"}, "notes_on_the_results": {"notes": ["Within 1.5 eV of the Fermi level the density of states, per eV and atom and averaged over about 0.1 eV, is highest (1.82) at −0.90 eV. It stays above half of that from −1.13 to −0.73 eV. Within 1.5 eV of the Fermi level it is lowest (0.28) at +0.55 eV."]}, "run_times": {"this_property": ["Our DFT code, r²SCAN single point with density of states (8 atoms, 8×8×8 k-mesh, 14×14×14 k-mesh for the density of states): 24 s on 4 vCPUs (AMD EPYC)."]}}